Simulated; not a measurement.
{"formula": "Sc2NiPt", "space_group": "P4/mmm", "property": "relaxed structure and formation energy", "method": {"name": "r²SCAN", "program": "our DFT code", "known_error": "On alloys and other crystals with few anions or none in our tests, it missed measured formation enthalpies by 0.05 eV per atom and volumes by 1.5% on average. Its competing phases and elements may have used any of our builds. Put on one zero, their energies agreed within 0.13 meV per atom in nine of ten, but about one magnetic run in fifty ended in another state."}, "notes": ["A learned potential took the relaxation's first steps, and DFT finished it. No distortion of lower symmetry was looked for, except any that an order of spins or orbitals brings, so the crystal may be unstable against one.", "The values with spin–orbit coupling rest on a further run, with no atom moved. All the others leave it out. In our tests on six compounds, our DFT code and VASP differed by 0.01 eV per atom on average in the coupling's effect on the formation energy.", "The hull is built from a list of measured and predicted phases of these elements, in the same method. Most of those were relaxed by a learned potential and then loosely by DFT, which in a few left the potential's cell as it was.", "In our tests the cohesive energies of 22 transition metals missed by 0.4 eV per atom on average, and a compound carries its elements' errors in proportion.", "The states at the Fermi level are averaged over about 0.1 eV.", "The formation energy is relative to hcp Sc (ferromagnetic in r²SCAN, unlike the real metal; the moments lower that metal by about 40 meV per Sc atom), ferromagnetic fcc Ni and fcc Pt."], "values": {"formation_energy_eV_per_atom": -0.889, "energy_above_hull_meV_per_atom": 17, "cohesive_energy_eV_per_atom": 5.49, "band_gap_eV": 0.0, "states_at_fermi_level_per_eV_per_atom": 0.6, "unenhanced_sommerfeld_coefficient_mJ_per_K2_per_mol_of_atoms": 1.42, "density_g_per_cm3": 8.55, "volume_Å3_per_atom": 16.68, "magnetic_order": "none", "formation_energy_with_spin_orbit_eV_per_atom": -0.876, "band_gap_with_spin_orbit_eV": 0.0, "states_at_fermi_level_with_spin_orbit_per_eV_per_atom": 0.61, "dimensions_of_bonding": 3, "is_polar": false, "nearest_neighbours_Å": {"Sc–Ni": 2.76, "Sc–Pt": 2.82}, "neighbours": {"Sc": "4 Ni at 2.76 Å, 4 Pt at 2.82 Å and 6 Sc (1 at 3.09, 4 at 3.23 and 1 at 3.32 Å)", "Ni": "8 Sc at 2.76 Å, 2 Pt at 3.21 Å and 4 Ni at 3.23 Å", "Pt": "8 Sc at 2.82 Å, 2 Ni at 3.21 Å and 4 Pt at 3.23 Å"}, "lowest_mixture_of_other_formulas": [{"formula": "Sc3Pt2", "space_group": "P-3m1", "share_of_atoms": 0.625, "formation_energy_eV_per_atom": -1.157, "structure_is_from": "OQMD"}, {"formula": "ScNi2", "space_group": "Fd-3m", "share_of_atoms": 0.375, "formation_energy_eV_per_atom": -0.488, "structure_is_from": "the Materials Project"}], "energy_above_that_mixture_meV_per_atom": 17}, "structure": {"cell": {"a": 3.226, "c": 6.411}, "sites": [["Sc", "2g", 0, 0, 0.241], ["Ni", "1c", 0.5, 0.5, 0], ["Pt", "1d", 0.5, 0.5, 0.5]], "relaxed_in": "r²SCAN", "before_relaxation": {"source": "a calculated one from the Open Quantum Materials Database", "space_group": "P4/mmm", "cell": {"a": 3.242, "c": 6.408}, "sites": [["Sc", "2g", 0, 0, 0.2419], ["Ni", "1c", 0.5, 0.5, 0], ["Pt", "1d", 0.5, 0.5, 0.5]]}}, "notes_on_the_results": {"notes": ["Another structure of this formula, one from the Materials Project in space group Fm-3m, lies 17 meV per atom below the crystal. That structure has a formation energy of −0.906 eV per atom and 16.7 Å³ per atom, and is listed with 4 atoms in its primitive cell. On its own mesh of k-points, that structure's gap is zero in r²SCAN.", "No lower state came from starting with parallel or opposed spins. The first, coarse run had moments, which died in the relaxation."]}, "run_times": {"relaxation_and_ground_state": ["The learned potential PET-OMat, first guess at the structure, which DFT may not use (4 atoms): 13 s on 4 vCPUs (Intel Xeon).", "Our DFT code, r²SCAN single point, 16 runs: from 6 s (4 atoms, 128 k-points, spin-polarised) to 30 s (8 atoms, 256 k-points, spin-polarised, light settings) on 4 vCPUs (Intel Xeon), summing to 3.9 min.", "Our DFT code, r²SCAN relaxation, 2 runs (4 atoms, 512 k-points, spin-polarised, 4 steps): 15 s each on 4 vCPUs (Intel Xeon).", "Our DFT code, r²SCAN relaxation (4 atoms, 3,150 k-points, 5 steps): 7 s on 16 vCPUs (AMD EPYC).", "Our DFT code, r²SCAN single point with band energies (4 atoms, 648 k-points, bands at 288 k-points): 12 s on 4 vCPUs (Intel Xeon).", "Our DFT code, r²SCAN single point with density of states (4 atoms, 1,944 k-points): 18 s on 4 vCPUs (Intel Xeon).", "Our DFT code, r²SCAN+SOC single point with density of states (4 atoms, 1,944 k-points): 9 s on 16 vCPUs (AMD EPYC).", "Together these used 25 vCPU-minutes."]}}